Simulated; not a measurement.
{"formula": "LiAg2PbF8", "space_group": "P1", "property": "band gap", "method": {"name": "HSE06, without phonons or spin–orbit coupling, but for the values that name the coupling", "program": "dft", "known_error": "We have no test on such magnets, and in our tests on 44 magnetic insulators of 3d metals HSE06 missed the measured gap by 0.7 eV on average."}, "notes": ["The least direct gap is taken within one spin.", "HSE06's band edges were sought on its k-mesh, at points where the ground state's bands lie at or near their edges, and where its own levels pointed to a narrower gap. So a place that symmetry doesn't fix is usually taken from those bands, and is only rough.", "That is with the moments along c, and is only an estimate, since a magnet's band edges may be other states in the two methods.", "Coordinates of k are in the reciprocal axes of the conventional cell.", "The remaining notes are on the crystal's structure and ground state.", "r²SCAN can choose the wrong magnetic order, or give one to a crystal that really has none."], "values": {"band_gap_eV": 1.19, "gap_type": "indirect", "valence_top_at": "near k = (0.19, 0.35, 0.04)", "conduction_bottom_at": "Γ", "least_direct_gap_eV": 1.22, "least_direct_gap_at": "Γ", "band_gap_with_spin_orbit_eV": 1.16, "sizes_of_the_largest_moments_within_atomic_spheres_μB": {"Ag": 0.57, "F": 0.15}}, "structure": {"cell": {"a": 5.162, "b": 5.592, "c": 6.416, "alpha": 70.13, "beta": 68.55, "gamma": 89.25}, "sites": [["Li", "1a", 0, 0, 0], ["Ag", "1a", 0.5106, 0.5023, 0.0035], ["Ag", "1a", 0.737, 0.2112, 0.5712], ["Pb", "1a", 0.3022, 0.8033, 0.4517], ["F", "1a", 0.1364, 0.5459, 0.3379], ["F", "1a", 0.1996, 0.0711, 0.1755], ["F", "1a", 0.2752, 0.8835, 0.765], ["F", "1a", 0.4106, 0.4681, 0.6651], ["F", "1a", 0.5923, 0.1553, 0.324], ["F", "1a", 0.6725, 0.7552, 0.188], ["F", "1a", 0.84, 0.2635, 0.8326], ["F", "1a", 0.8663, 0.8176, 0.6365]], "relaxed_in": "r²SCAN", "starting_structure": "a calculated one from the Alexandria database"}, "ground_state": {"method": "r²SCAN", "program": "dft", "energy_above_hull_meV_per_atom": 40, "band_gap_eV": 0.24, "band_gap_with_spin_orbit_eV": 0.21, "magnetic_order": "ferromagnetic"}, "notes_on_the_results": {"notes": ["Both edges belong to the minority spin.", "The gap with spin–orbit coupling is HSE06's, less the 0.03 eV that the coupling takes from the gap in r²SCAN on this structure.", "The coupling changes the ground state's gap by at most a third, and on average narrows its direct gaps by under a third of the least one, so the bands are taken not to be inverted by it.", "The remaining notes are on the crystal's structure and ground state.", "The crystal's relaxation began in space group I-4 with 12 atoms in the primitive cell, and didn't keep that symmetry."]}, "run_times": {"this_property": ["HSE06 single point with band energies, 2 runs (12 atoms, 48 k-points, spin-polarised): 3.3 min (bands at 7 k-points) and 3.5 min (bands at 5 k-points) on 16 vCPUs (Intel Xeon).", "PBEsol+U single point (12 atoms, 18 k-points, spin-polarised): 10 s on 4 vCPUs (Intel Xeon).", "PBEsol+U single point (12 atoms, 18 k-points, spin-polarised): 22 s on 16 vCPUs (Intel Xeon).", "PBEsol+U search for the lowest filling of the orbitals (12 atoms, 18 k-points, spin-polarised, light settings): 22 s on 4 vCPUs (Intel Xeon).", "HSE06 single point with band energies (12 atoms, 48 k-points, bands at 5 k-points, spin-polarised): 5.1 min on 16 vCPUs (Intel Xeon).", "Together these used 3.3 vCPU-hours."]}}